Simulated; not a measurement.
{"formula": "Tl2RuBr2F4", "space_group": "P-1", "property": "altermagnetism and spin splitting", "method": {"name": "r²SCAN", "program": "dft", "known_error": "Its classing of a given order agreed with a second analysis for all 137 antiferromagnets in our tests, so it is as sure as the calculated order and structure."}, "notes": ["These values belong to the calculated collinear order, which may well not be the real one, and another order would have others.", "In the calculated order, spins are opposed in half of the Ru–Ru pairs at 6.31 Å and in all at 6.49 Å. The real crystal's pattern can be another.", "The values leave out spin–orbit coupling.", "The remaining notes are on the crystal's structure and ground state.", "The magnetic orders were compared without spin–orbit coupling, which is strong on Ru, and can change which is lowest.", "r²SCAN can choose the wrong magnetic order, or give one to a crystal that really has none."], "caution": "The crystal's structure or ground state is in some doubt; see the notes after the results.", "structure": {"cell": {"a": 6.309, "b": 6.494, "c": 6.591, "alpha": 92.61, "beta": 115.16, "gamma": 113.99}, "sites": [["Tl", "2i", 0.4924, 0.2811, 0.7281], ["Ru", "1a", 0, 0, 0], ["Br", "2i", 0.0732, 0.7519, 0.7629], ["F", "2i", 0.2533, 0.9807, 0.2757], ["F", "2i", 0.2818, 0.2808, 0.0015]], "relaxed_in": "r²SCAN", "starting_structure": "a calculated one from the Alexandria database"}, "values": {"is_altermagnet": false, "largest_spin_moment_within_a_sphere_μB": 1.12}, "ground_state": {"method": "r²SCAN", "program": "dft", "energy_above_hull_meV_per_atom": 0, "magnetic_order": "antiferromagnetic"}, "notes_on_the_results": {"notes": ["It isn't an altermagnet, since a translation takes one spin's atoms to the other's, which makes the two spins' bands the same at every k-point. None of the orders that were searched is one.", "The remaining notes are on the crystal's structure and ground state.", "The crystal's relaxation began in space group I4/mmm with 9 atoms in the primitive cell, and didn't keep that symmetry.", "The ground state's band edges weren't searched for again with spin–orbit coupling, so its gap with that may be too wide.", "Without a U, the gap in r²SCAN of a compound with moments on an open d shell can be several times too narrow."]}}